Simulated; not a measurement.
{"formula": "K2Cr2US6", "space_group": "C2/m", "property": "effective masses", "method": {"name": "r²SCAN without spin–orbit coupling or phonons, as the bare bands' conductivity masses, averaged over each edge's carriers at 300 K", "program": "The DFT code and BoltzTraP2 26.3.1", "known_error": "We have no test on magnets or on bands as narrow as its holes', whose masses depend strongly on the functional, and whose real carriers often hop as small polarons."}, "notes": ["A carrier's mass is the harmonic mean over directions.", "The distance to the next band is the least at one k-point, among the states within 0.1 eV of the edge.", "A density-of-states mass is that of one band with both spins which would hold as many carriers.", "The moments are held in their order, which a real crystal may have lost at 300 K. Another order, even of nearly the same energy, can halve or double a heavy mass.", "Values are capped at 50 mₑ. A heavier mass is only rough, and the interpolation's noise can make it far too light.", "In reality an actinide's 5f bands are much changed by spin–orbit coupling and by correlation, which are left out, so the figures for any edge that is made of them are only a rough guide.", "Coordinates of k are in the reciprocal axes of the conventional cell.", "The remaining notes are on the crystal's structure and ground state.", "A partly filled 5f shell has several states in r²SCAN, and a calculation can end in one that is up to 0.1 eV per atom above the lowest, with another gap and another ranking of the magnetic orders.", "The ground state's moments on uranium are the spins alone, without the orbital moments that spin–orbit coupling brings. The real moments on uranium, and their order, may be quite different, or they may vanish.", "r²SCAN puts the filled 5f levels of uranium too high and the empty ones too low, so the real gap may be much wider than r²SCAN's.", "The ground state's two gaps alone don't show whether spin–orbit coupling has inverted the bands.", "r²SCAN can choose the wrong magnetic order, or give one to a crystal that really has none."], "caution": "Some of these results are doubtful; see the notes after them.", "values": {"electron_mass_mₑ": 1.2, "electron_masses_by_direction_mₑ": {"along a": 0.82, "along b": 0.84, "normal to the ab plane": 7.1}, "electron_density_of_states_mass_mₑ": 1.5, "effective_density_of_conduction_states_at_300_K_per_cm3": 4.4e+19, "conduction_bottom_at": "near k = (0.65, 0, −0.19)", "distance_to_the_next_conduction_band_of_its_spin_eV": 0.43, "distance_to_the_conduction_bottom_of_the_other_spin_eV": 0.93, "hole_mass_mₑ": 5.5, "hole_masses_by_direction_mₑ": {"along a": 2.0, "along b": 31, "normal to the ab plane": "over 50"}, "hole_density_of_states_mass_mₑ": 6.8, "effective_density_of_valence_states_at_300_K_per_cm3": 4.5e+20, "valence_top_at": "near k = (0.53, 0, −0.19)", "distance_to_the_next_valence_band_of_its_spin_eV": 0.0, "distance_to_the_valence_top_of_the_other_spin_eV": 1.34}, "structure": {"cell": {"a": 6.301, "b": 11.173, "c": 7.761, "beta": 105.26}, "sites": [["K", "4g", 0, 0.1615, 0], ["Cr", "4h", 0, 0.3333, 0.5], ["U", "2c", 0, 0, 0.5], ["S", "4i", 0.3027, 0, 0.314], ["S", "8j", 0.2372, 0.1812, 0.6835]], "relaxed_in": "r²SCAN", "starting_structure": "a calculated one from the Alexandria database"}, "ground_state": {"method": "r²SCAN", "program": "dft", "energy_above_hull_meV_per_atom": 19, "magnetic_order": "ferromagnetic", "kind_of_order_is_decided_in_this_method": false}, "notes_on_the_results": {"notes": ["Holes, whose edge lies at a point near k = (0.53, 0, −0.19): 1.98 mₑ along a, 31.3 along b and 100 normal to the ab plane, with a harmonic mean of 5.48. Their density-of-states mass, that of one band with both spins which would hold as many carriers as all their valleys do, is 6.84 mₑ. At the edge's own wavevector, the next band of its spin lies 0.15 eV lower. Among the states within 0.1 eV of the edge, that vertical distance falls to zero. The other spin's edge lies about 1.34 eV lower.", "The gap of these bands, 0.33 eV, is well under HSE06's, 1.85, so their edges may be other states than the real ones, or have other shapes.", "The real crystal may be a metal, without these band edges.", "The remaining notes are on the crystal's structure and ground state.", "The magnetic order is undecided, since the lowest states are too close to rank with confidence."]}, "run_times": {"this_property": ["r²SCAN single point with band energies, 6 runs (11 atoms, 160 k-points, spin-polarised): from 16 s (bands at 2 k-points) to 67 s (bands at 320 k-points) on 16 vCPUs (Intel Xeon), summing to 3.9 min.", "BoltzTraP2, band interpolation and Boltzmann transport (11 atoms, 4 bands, 551 irreducible k-points): 5 s on 4 vCPUs (AMD EPYC).", "Together these used 63 vCPU-minutes."]}}